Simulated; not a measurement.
{"formula": "Cr5N6", "space_group": "P6_3/mcm", "property": "magnetic moments under pressure", "method": {"name": "r²SCAN, from cells of slightly less and more volume with the shape and atoms relaxed, at 0 K", "program": "dft", "known_error": "In our tests of r²SCAN on three strongly magnetic metals, the net moment's fall with pressure was within 12% of the measured one in two of them, but three times too small in YFe₂, and in 29 crystals whose d ln m/d ln V was 1 or more, another meta-GGA found no magnetic order in half, and typically differed by a factor of two in the rest."}, "notes": ["The remaining notes are on the crystal's structure and ground state.", "r²SCAN can give a metal moments that are too large, or that the real one lacks, and can choose the wrong order."], "caution": "The crystal's structure or ground state is in some doubt; see the notes after the results.", "values": {"log_moment_slope_with_log_volume": 3.68, "hydrostatic_bulk_modulus_GPa": 252}, "structure": {"cell": {"a": 4.691, "c": 10.062}, "sites": [["Cr", "4d", "1/3", "2/3", 0], ["Cr", "6g", 0.3268, 0, 0.25], ["N", "12k", 0.3452, 0, 0.6318]], "relaxed_in": "r²SCAN", "starting_structure": "a calculated one from the Open Quantum Materials Database"}, "ground_state": {"method": "r²SCAN", "program": "dft", "energy_above_hull_meV_per_atom": 211, "magnetic_order": "ferrimagnetic", "kind_of_order_is_decided_in_this_method": false}, "notes_on_the_results": {"notes": ["With 2% less and more volume (steps of 0.02 in ln V), and the shape and atoms relaxed, in the same magnetic order, the pressure changes by +5.29 and −4.78 GPa, which is a bulk modulus of 252 GPa. Each 1% of volume changes a by 0.38% and c by 0.24%.", "The integral of the spin density's size, which is 0.66 μB per atom, changes by −7.72% when squeezed and by +7.00% when stretched, so d ln m/d ln V is 3.68.", "The remaining notes are on the crystal's structure and ground state.", "The ground state's bands, in r²SCAN, touch or overlap only slightly, and that functional can close a real gap."]}, "run_times": {"this_property": ["r²SCAN relaxation in a fixed cell, 6 runs (22 atoms, 540 k-points, spin-polarised): from 47 s (1 step) to 2.2 min (4 steps) on 16 vCPUs (AMD EPYC), summing to 10 min."]}}